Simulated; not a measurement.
{"formula": "Hf2V3W", "space_group": "R-3m", "property": "magnetic moments under pressure", "method": {"name": "r²SCAN, from cells of slightly less and more volume with the shape and atoms relaxed, at 0 K", "program": "dft", "known_error": "In our tests of r²SCAN on three strongly magnetic metals, the net moment's fall with pressure was within 12% of the measured one in two of them, but three times too small in YFe₂, and in 29 crystals whose d ln m/d ln V was 1 or more, another meta-GGA found no magnetic order in half, and typically differed by a factor of two in the rest."}, "notes": ["The values leave out spin–orbit coupling."], "caution": "The crystal's structure or ground state is in some doubt; see the notes after the results.", "structure": {"cell": {"a": 5.285, "c": 12.413}, "sites": [["Hf", "6c", 0, 0, 0.3744], ["V", "9d", 0.5, 0, 0.5], ["W", "3a", 0, 0, 0]], "relaxed_in": "r²SCAN", "starting_structure": "a calculated one from the Alexandria database"}, "values": {"log_moment_slope_with_log_volume": 16.5, "hydrostatic_bulk_modulus_GPa": 150}, "ground_state": {"method": "r²SCAN", "program": "dft", "energy_above_hull_meV_per_atom": 14, "magnetic_order": "ferrimagnetic", "kind_of_order_is_decided_in_this_method": false}, "notes_on_the_results": {"notes": ["With 2% less and more volume (steps of 0.02 in ln V), and the shape and atoms relaxed, in the same magnetic order, the pressure changes by +3.18 and −2.80 GPa, which is a bulk modulus of 150 GPa. Each 1% of volume changes a by 0.33% and c by 0.35%.", "The integral of the spin density's size, which is 0.34 μB per atom, changes by −33.74% when squeezed and by +32.25% when stretched, so d ln m/d ln V is 16.50. The net moment changes by −0.068 and +0.075 μB per formula unit.", "The remaining notes are on the crystal's structure and ground state.", "The magnetic order is undecided, since the lowest states are too close to rank with confidence. DFT often gives a metal weak moments that the real one lacks, so this one's may not be real."]}, "run_times": {"this_property": ["r²SCAN relaxation in a fixed cell, 11 runs (6 atoms, 945 k-points, spin-polarised): from 38 s (2 steps) to 58 s (3 steps) on 16 vCPUs (AMD EPYC), summing to 8.6 min."]}}